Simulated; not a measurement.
{"formula": "SrMoO4", "space_group": "P2_1/c", "property": "band gap under pressure", "method": {"name": "r²SCAN, from cells of slightly less and more volume with the shape and atoms relaxed, at 0 K", "program": "dft", "known_error": "In our tests of r²SCAN on nine mostly stiff crystals without moments, the gap's dE/d ln V was on average 1.0 eV from the measured one and its dE/dP 7 meV per GPa, though a soft crystal's error per GPa can be many times that."}, "notes": ["The remaining notes are on the crystal's structure and ground state.", "In a wide-gap oxide of Ti, V, Nb, Ta, Mo or W, the gap in r²SCAN is typically 0 to 15% below the measured edge of absorption, by our tests."], "caution": "Some of these results are doubtful; see the notes after them.", "values": {"gap_slope_with_pressure_meV_per_GPa": 0.0, "gap_slope_with_log_volume_eV": 0.0, "least_direct_gap_slope_with_log_volume_eV": 0.28, "hydrostatic_bulk_modulus_GPa": 54.9}, "measured": ["Measured on SrMoO4 (I41/a): bulk modulus 73 GPa.", "Measured on SrMoO4 (I41/a): bulk modulus 72.6 GPa (adiabatic, Hill average from single-crystal elastic constants, ultrasonic pulse).", "Measured on SrMoO4 (I41/a): bulk modulus 69.86 GPa (298 K, adiabatic, Hill average from single-crystal elastic constants, ultrasonic pulse)."], "structure": {"cell": {"a": 7.088, "b": 7.521, "c": 8.726, "beta": 126.66}, "sites": [["Sr", "4e", 0.1727, 0.1522, 0.2731], ["Mo", "4e", 0.3152, 0.6653, 0.1965], ["O", "4e", 0.1239, 0.6498, 0.6116], ["O", "4e", 0.1845, 0.0025, 0.7486], ["O", "4e", 0.3373, 0.6043, 0.0128], ["O", "4e", 0.392, 0.2188, 0.113]], "relaxed_in": "r²SCAN", "starting_structure": "a guess, made by putting other elements into another crystal's structure, and relaxing or resizing it with learned potentials"}, "ground_state": {"method": "r²SCAN", "program": "dft", "energy_above_hull_meV_per_atom": 53, "band_gap_eV": 4.65, "magnetic_order": "none"}, "notes_on_the_results": {"notes": ["With 2% less and more volume (steps of 0.02 in ln V), and the shape and atoms relaxed, the pressure changes by +1.16 and −1.03 GPa, which is a bulk modulus of 54.9 GPa. Each 1% of volume changes a by 0.39%, b by 0.31% and c by 0.36%, and the angles too.", "The r²SCAN gap changes by 0 meV when squeezed and by 0 meV when stretched, so dE/d ln V is 0.00 eV and dE/dP is 0.0 meV per GPa.", "The least direct gap changes by −7 meV when squeezed and by +4 meV when stretched, so its dE/d ln V is 0.28 eV and its dE/dP is −5.0 meV per GPa.", "A slope of under 1 eV in the volume is within the method's error, so even its sign is unsure.", "The remaining notes are on the crystal's structure and ground state.", "The crystal lies 53 meV per atom above another structure of this formula, one from the Materials Project in space group I4_1/a."]}, "run_times": {"this_property": ["r²SCAN relaxation in a fixed cell, 7 runs (24 atoms, 120 k-points): from 25 s (3 steps) to 43 s (6 steps) on 16 vCPUs (AMD EPYC), summing to 3.9 min.", "r²SCAN single point with band energies, 3 runs (24 atoms, 30 k-points, bands at 38 k-points): 9 to 13 s each on 16 vCPUs (AMD EPYC), summing to 34 s.", "Together these used 71 vCPU-minutes."]}}